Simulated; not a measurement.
{"formula": "BaTcO3", "space_group": "P6_3/mmc", "property": "lattice thermal conductivity", "of": {"temperature_K": 300}, "method": {"name": "the phonons' Boltzmann equation with three-phonon, four-phonon and isotope scattering but none by spins, and wave-like tunnelling between branches, on forces from r²SCAN", "program": "The DFT code, phono3py 4.13 and FourPhonon 1.3, with our own scripts for the force constants", "known_error": "In our test of r²SCAN near 300 K on 44 crystals that are bonded in three dimensions, it lay typically 13% above single crystals' measured values and 50% above polycrystals', and one in ten was off by a factor of 2. None of those was a metal or a magnet, or held hydrogen."}, "notes": ["The crystal is taken as perfectly ordered, and any mixing of its elements on one kind of site, as in a solid solution, would usually lower the conductivity, and greatly if their masses differ widely.", "The conductivity is a mean over directions, for the perfect lattice as it is at 0 K, whether or not that survives to this temperature.", "The force constants were fitted to the forces in 44 randomly displaced supercells, with Born charges found by perturbation theory with PBEsol+U, on the crystal as relaxed in that, with a U of 3.5 eV on Tc.", "The forces are those of the antiferromagnetic state that was calculated, at 0 K. Heat that the spins carry is left out, and so is their scattering of phonons. That scattering would lower the lattice's part, above all where the spins are disordered. In our test at 300 K, MnF₂, MnO and MnTe, and NiO and Fe₂O₃ with a U, came out at 0.7 to 1.4 times their measured conductivities, but Cr₂O₃ at 3.4 times.", "The strongest bonds set the cubic forces' share, which says little of a loosely held atom.", "The carriers' medians are weighted by the heat that each mode carries, and that of the free path needn't be the product of the other two. These medians follow whichever modes still carry the heat, so more scattering can raise them.", "Branches are counted from the lowest at each wavevector.", "The phonons' mesh has 147 wavevectors, and a listed mode's share of the heat is that of all its equivalent wavevectors together. The modes nearest Γ also stand for the longer waves that the mesh misses, so their shares, and those of the lowest frequencies, depend on the mesh.", "Tunnelling between branches is in the conductivity, and is left out of the shares of the heat and of the medians.", "An element's sites are numbered in the order in which the structure lists them.", "The heat capacity and the diffusivity too are the vibrations' alone.", "Tc is taken as one isotope, and the defects that radioactive decay leaves in a real crystal, which lower its conductivity, are left out.", "Wavevectors q are in the reciprocal axes of the conventional cell.", "The remaining notes are on the crystal's structure and ground state.", "r²SCAN can choose the wrong magnetic order, or give one to a crystal that really has none."], "caution": "The crystal's structure or ground state is in some doubt; see the notes after the results.", "structure": {"cell": {"a": 5.773, "c": 14.093}, "sites": [["Ba", "2b", 0, 0, 0.25], ["Ba", "4f", "1/3", "2/3", 0.0921], ["Tc", "2a", 0, 0, 0], ["Tc", "4f", "1/3", "2/3", 0.6583], ["O", "6h", 0.5109, 0.0218, 0.25], ["O", "12k", 0.1654, 0.3308, 0.5807]], "relaxed_in": "r²SCAN", "starting_structure": "a calculated one from the Materials Project"}, "values": {"conductivity_W_per_m_K": 5.4, "conductivity_by_axis_W_per_m_K": {"a": 5.6, "b": 5.6, "c": 5.0}, "isotopically_pure_conductivity_W_per_m_K": 5.5, "conductivity_in_100_nm_grains_W_per_m_K": 3.7, "conductivity_by_axis_within_one_100_nm_grain_W_per_m_K": {"a": 3.8, "b": 3.8, "c": 3.5}, "frequency_below_which_heat_is_carried_in_100_nm_grains_cm-1": {"50%": 71, "90%": 225}, "percent_of_heat_by_the_lowest_three_branches_in_100_nm_grains": 43, "lattice_thermal_diffusivity_mm2_per_s": 2.2, "isochoric_heat_capacity_MJ_per_m3_K": 2.47, "heat_carriers": {"median_free_path_nm": 39, "median_speed_km_per_s": 3.0, "median_lifetime_ps": 13, "percent_of_heat_capacity_that_carries_half_the_heat": 0.61}, "frequency_below_which_heat_is_carried_cm-1": {"50%": 59, "90%": 195}, "percent_of_heat_by_frequency_cm-1": {"0 to 50": 30, "50 to 100": 44, "100 to 150": 8, "150 to 200": 8, "200 to 250": 4, "250 to 300": 1, "over 300": 4}, "percent_of_heat_by_branch": {"1": 17, "2": 20, "3": 18, "4": 4, "5": 10, "6": 1, "7 to 90": 30}, "modes_that_carry_the_most_heat": [{"branch": 3, "at": "q = (1/7, 0, 0)", "equivalent_wavevectors": 6, "frequency_cm-1": 56, "speed_km_per_s": 5.6, "lifetime_ps": 23, "percent_of_heat": 11.0}, {"branch": 5, "at": "q = (1/7, 0, 1/3)", "equivalent_wavevectors": 12, "frequency_cm-1": 69, "speed_km_per_s": 5.1, "lifetime_ps": 15, "percent_of_heat": 9.8}, {"branch": 2, "at": "q = (1/7, 0, 0)", "equivalent_wavevectors": 6, "frequency_cm-1": 32, "speed_km_per_s": 3.2, "lifetime_ps": 37, "percent_of_heat": 6.1}, {"branch": 1, "at": "q = (1/7, 0, 1/3)", "equivalent_wavevectors": 12, "frequency_cm-1": 40, "speed_km_per_s": 3.0, "lifetime_ps": 25, "percent_of_heat": 6.0}, {"branch": 2, "at": "q = (1/7, 0, 1/3)", "equivalent_wavevectors": 12, "frequency_cm-1": 40, "speed_km_per_s": 3.1, "lifetime_ps": 21, "percent_of_heat": 5.3}, {"branch": 1, "at": "q = (1/7, 0, 0)", "equivalent_wavevectors": 6, "frequency_cm-1": 29, "speed_km_per_s": 3.0, "lifetime_ps": 27, "percent_of_heat": 3.9}, {"branch": 3, "at": "q = (0, 0, 1/3)", "equivalent_wavevectors": 2, "frequency_cm-1": 45, "speed_km_per_s": 5.4, "lifetime_ps": 27, "percent_of_heat": 3.8}, {"branch": 2, "at": "q = (0, 0, 1/3)", "equivalent_wavevectors": 2, "frequency_cm-1": 25, "speed_km_per_s": 3.2, "lifetime_ps": 38, "percent_of_heat": 1.9}], "heat_capacity_weighted_anharmonic_linewidth_percent_of_frequency": 1.4, "cubic_forces_at_classical_thermal_displacements_percent_of_harmonic": 16, "four_phonon_percent_of_heat_carrying_phonons_scattering": 5, "tunnelling_percent_of_conductivity": 7}, "ground_state": {"method": "r²SCAN", "program": "dft", "energy_above_hull_meV_per_atom": 0, "magnetic_order": "antiferromagnetic"}, "notes_on_the_results": {"notes": ["The conductivity would be 6% higher without four-phonon scattering, and unchanged in the relaxation-time approximation.", "Our own correction for the longest sound waves, which phono3py's mesh samples poorly, gives 18% of the conductivity.", "The grains' walls are taken to scatter every phonon. The conductivity in grains includes 0.39 W/(m K) of tunnelling, which was calculated again with the walls' scattering added to the modes' widths. The values by axis within one grain include tunnelling.", "Tunnelling isn't calculated again for the mean values without four-phonon scattering and with one isotope of each element, but is held at 0.39 W/(m K).", "By the fitted force constants, the lowest optical mode at Γ is 66 cm⁻¹, moving the atoms mostly perpendicular to c, with 54% of its kinetic energy on Ba (54% on Ba2), 29% on Tc (17% on Tc1 and 12% on Tc2) and 16% on O (15% on O2); and the lowest mode of the waves that double the cell, at A, is 37 cm⁻¹, moving the atoms mostly perpendicular to c, with 52% of its kinetic energy on Ba (36% on Ba2 and 16% on Ba1), 32% on Tc (20% on Tc2 and 12% on Tc1) and 16% on O (11% on O2). Under 40 cm⁻¹ the fit can be off by tens of cm⁻¹, and can hide a weak instability. A mode can be low because its atoms are heavy, so these shares needn't show which atom is held most loosely.", "A separate calculation of its harmonic spectrum, by frozen waves, found no imaginary mode at its own wavevectors.", "The remaining notes are on the crystal's structure and ground state.", "Without a U, the gap in r²SCAN of a compound with moments on an open d shell can be several times too narrow."]}, "run_times": {"this_property": ["Drawing of randomly displaced supercells: 2 s on 4 vCPUs (AMD EPYC).", "r²SCAN single point, 48 runs (spin-polarised): from 31 s (120 atoms, 3 k-points) to 2.1 min (150 atoms, 2×2×2 k-mesh) on 16 vCPUs (AMD EPYC), summing to 52 min.", "PBEsol+U single point (30 atoms, 32 k-points, spin-polarised): 21 s on 4 vCPUs (AMD EPYC).", "PBEsol+U single point (30 atoms, 147 k-points, spin-polarised): 22 s on 16 vCPUs (AMD EPYC).", "PBEsol+U relaxation (30 atoms, 32 k-points, spin-polarised, 5 steps): 15 s on 16 vCPUs (AMD EPYC).", "PBEsol+U single point with band energies, 4 runs (30 atoms, 147 k-points, spin-polarised): from 19 s (bands at 10 k-points) to 47 s (bands at 66 k-points) on 16 vCPUs (AMD EPYC), summing to 2.2 min.", "PBEsol+U DFPT permittivity and Born charges with their ground state (30 atoms, 50 k-points, further k-points of its own for the field's response, spin-polarised): 1.8 min on 16 vCPUs (AMD EPYC).", "phono3py and FourPhonon, phonon Boltzmann transport with three-phonon scattering and randomly sampled four-phonon processes, after a fit of force constants to given forces (30 atoms, 147 three-phonon q-points): 2.9 min on 16 vCPUs (Intel Xeon).", "Together these used 16 vCPU-hours."]}}